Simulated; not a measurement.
{"formula": "Ca4Co3In16", "space_group": "P4/mmm", "property": "electric field gradients and quadrupole couplings", "method": {"name": "r²SCAN", "program": "dft", "known_error": "In our tests on 74 crystals, none a known magnet or with a U, 83 quadrupole couplings lay typically 10% from the measured ones, but small ones can be far off, and in four salts with nearly degenerate d orbitals Fe's Mössbauer splittings were mostly 1.6 to 3 times too large."}, "notes": ["The gradients are for atoms at rest. Vzz is the tensor's principal value of largest size. A coupling is the size of eQVzz/h, for the isotope's tabulated quadrupole moment Q (Stone, IAEA, INDC(NDS)-0833, 2021). A site's number counts its element's sites in the structure's order.", "Spin–orbit coupling is left out, which can move the gradients at and beside In. In our tests it moved some heavy elements' by next to nothing, and Bi's in Bi₂Se₃ by over half.", "The gradients are those of the magnetic state, whose order, uneven filling of the orbitals or slight distortion can give a site a gradient or an asymmetry that the structure's symmetry forbids. Where it makes a site's atoms differ, the largest is given. An NQR line leaves out the hyperfine field of that order, which would split it.", "The remaining notes are on the crystal's structure and ground state.", "r²SCAN puts the magnetic metals Cr, Fe and Co too low in energy beside many of their compounds, so one that has been made can seem unstable, most of all where that element is among its competing phases."], "caution": "Some of these results are doubtful; see the notes after them.", "structure": {"cell": {"a": 6.573, "c": 12.24}, "sites": [["Ca", "4i", 0, 0.5, 0.1937], ["Co", "1a", 0, 0, 0], ["Co", "2e", 0, 0.5, 0.5], ["In", "2g", 0, 0, 0.2072], ["In", "2h", 0.5, 0.5, 0.2003], ["In", "4j", 0.271, 0.271, 0], ["In", "8r", 0.2497, 0.2497, 0.3823]], "relaxed_in": "r²SCAN", "starting_structure": "a calculated one from the Alexandria database"}, "values": {"sites": {"Ca": {"Vzz_1e21_V_per_m2": -0.66, "asymmetry": 0.37, "isotope": "43Ca", "quadrupole_coupling_size_MHz": 0.651, "highest_NQR_line_MHz": 0.138}, "Co1": {"Vzz_1e21_V_per_m2": 0.72, "asymmetry": 0.0, "isotope": "59Co", "quadrupole_coupling_size_MHz": 7.35, "highest_NQR_line_MHz": 1.57}, "Co2": {"Vzz_1e21_V_per_m2": 1.01, "asymmetry": 0.99, "isotope": "59Co", "quadrupole_coupling_size_MHz": 10.3, "highest_NQR_line_MHz": 1.96}, "In1": {"Vzz_1e21_V_per_m2": -8.89, "asymmetry": 0.0, "Vzz_axis": "along c (towards a neighbouring Co)", "isotope": "115In", "quadrupole_coupling_size_MHz": 166, "highest_NQR_line_MHz": 27.7}, "In2": {"Vzz_1e21_V_per_m2": 7.04, "asymmetry": 0.0, "Vzz_axis": "along c", "isotope": "115In", "quadrupole_coupling_size_MHz": 131, "highest_NQR_line_MHz": 21.9}, "In3": {"Vzz_1e21_V_per_m2": 9.83, "asymmetry": 0.65, "Vzz_axis": "along c", "isotope": "115In", "quadrupole_coupling_size_MHz": 183, "highest_NQR_line_MHz": 29.5}, "In4": {"Vzz_1e21_V_per_m2": 16.9, "asymmetry": 0.38, "Vzz_axis": "at right angles to c", "isotope": "115In", "quadrupole_coupling_size_MHz": 316, "highest_NQR_line_MHz": 52.1}}}, "ground_state": {"method": "r²SCAN", "program": "dft", "energy_above_hull_meV_per_atom": 52, "magnetic_order": "antiferromagnetic"}, "notes_on_the_results": {"notes": ["By Löwdin's projections, In1's p orbital along the axis of Vzz holds 0.74 electrons, and the two across it 0.70 each on average; In3's p orbital along the axis of Vzz holds 0.65 electrons, and the two across it 0.72 each on average; In4's p orbital along the axis of Vzz holds 0.53 electrons, and the two across it 0.77 each on average. These counts move charge from anions to cations, so they compare only between sites with like neighbours, and to about 0.03 electron. In our tests such counts followed large changes of a gradient, but not always those of about 10%.", "At Ca, Co1 and Co2, a coarser mesh of k-points may change the gradient by up to a quarter, or by 0.04 × 10²¹ V/m² where it is small.", "Where the asymmetry is near 1, Vzz's sign and axis say little.", "The remaining notes are on the crystal's structure and ground state.", "Only some starts reach its moments, and DFT often gives such a metal moments that the real one lacks, so this one's may not be real."]}, "run_times": {"this_property": ["r²SCAN single point with electric field gradients, 2 runs (46 atoms, spin-polarised): 2.2 min (50 k-points) and 5.2 min (128 k-points) on 16 vCPUs (Intel Xeon).", "r²SCAN single point (46 atoms, 98 k-points, spin-polarised): 6.6 min on 16 vCPUs (Intel Xeon).", "Together these used 3.7 vCPU-hours."]}}